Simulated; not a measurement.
{"formula": "NaAu(IO3)4", "space_group": "P1", "property": "point defect", "of": {"defect": "Na on Au's site"}, "method": {"name": "r²SCAN supercell at one k-point, searched from several starting structures in PBEsol, corrected for its size, and set against HSE06's band edges", "program": "VASP 6.6.1, with our DFT code for the band edges and the permittivity, and pydefect 0.10.1 for the correction"}, "notes": ["Charges from 0 to −2 were calculated, in a supercell of 72 atoms whose images lie 10.4 Å apart. There, at one mean-value k-point, away from Γ, VASP relaxed ten defect structures with PBEsol, and then, with r²SCAN, the best at each charge that the defect held. A relaxation stops, often at its first step in the second functional, once it is predicted to gain under 4 meV more in the first or 8 meV in the second, and that gain is counted. One that runs out of steps may have up to 50 meV left. The size correction (after Kumagai and Oba) uses a static permittivity of 7.1 to 10.3 by axis.", "This Na has no valence electron left to give once the defect's charge is −2, so at 0 the further holes are on the host's atoms. Only the nearest neighbours are listed, so longer bonds may be left out. HSE06 often makes so wide a gap too narrow, by a few tenths of an eV or, in the widest, by over 2 eV, so levels may lie further from one edge or both than is given, and one just inside the true gap may be missed. The edges' error also passes into the formation energies of charged states, and of those with a shallow or localised carrier.", "The remaining notes are on the crystal's structure and ground state.", "A real form can lie above another if it is made at high pressure or temperature. DFT can also misrank two forms, as r²SCAN puts rutile above anatase, and hcp Co above bcc.", "In our tests on compounds of Rh, Ir, Pd, Pt or Au with oxygen or a halogen, the gap in r²SCAN was typically 30 to 50% narrower than HSE06's, which may itself be too wide."], "structure": {"cell": {"a": 5.56, "b": 7.022, "c": 8.223, "alpha": 106.17, "beta": 95.71, "gamma": 110.17}, "sites": [["Na", "1a", -0.0083, -0.007, 0.0094], ["Au", "1a", 0.2297, 0.0044, 0.464], ["I", "1a", 0.3263, 0.6311, 0.1607], ["I", "1a", 0.331, 0.7065, 0.6967], ["I", "1a", 0.6397, 0.3518, 0.8476], ["I", "1a", 0.708, 0.3058, 0.3309], ["O", "1a", 0.0369, 0.382, 0.0881], ["O", "1a", 0.089, 0.7833, 0.5749], ["O", "1a", 0.1112, 0.7863, 0.2296], ["O", "1a", 0.1803, 0.7228, 0.8811], ["O", "1a", 0.3134, 0.233, 0.691], ["O", "1a", 0.3508, 0.2209, 0.3452], ["O", "1a", 0.4657, 0.6452, 0.3725], ["O", "1a", 0.4893, 0.3127, 0.0283], ["O", "1a", 0.6051, 0.9645, 0.7715], ["O", "1a", 0.6492, 0.6214, 0.8821], ["O", "1a", 0.7081, 0.046, 0.221], ["O", "1a", 0.8456, 0.3395, 0.5509]], "relaxed_in": "r²SCAN", "starting_structure": "a measured one from the Crystallography Open Database"}, "values": {"host_band_gap_eV": 3.6, "stable_charges": [0, -2], "further_charges_may_be_stable": true, "transition_levels": [{"charges": "0/-2", "above_valence_band_eV": 1.95, "below_conduction_band_eV": 1.64}], "formation_energy_with_fermi_level_at_valence_band_top_eV": {"0": 1.51, "-1": 3.63, "-2": 5.41}, "formation_energy_with_fermi_level_in_mid_gap_eV": 1.51, "growth_for_these_energies": {"chemical_potentials_from_elements_at_0_K_eV": {"Na": -3.9, "Au": -0.36}, "in_equilibrium_with": ["solid Au₂O₃ from the Materials Project", "solid NaIO₃ from the Materials Project"]}, "capture_of_a_carrier": {"charge_before": -1, "captures": "electron", "zero_phonon_line_eV": 1.81, "relaxation_energy_eV": 1.56, "mean_phonon_energy_meV": 56, "huang_rhys_factor": null, "classical_barrier_to_nonradiative_capture_eV": 0.01, "emission_peak_if_radiative_eV": null, "emission_width_at_300_K_eV": null}}, "ground_state": {"method": "r²SCAN", "program": "our DFT code", "energy_above_hull_meV_per_atom": 7, "magnetic_order": "none"}, "notes_on_the_results": {"notes": ["Aligned by the mean electrostatic potential, HSE06's valence-band top lies 0.65 eV below r²SCAN's, and its conduction-band bottom 0.41 eV above r²SCAN's, whose gap is 2.53 eV with the supercell's settings. These values leave out spin–orbit coupling, which hardly changes the ground state's gap. Unless it is said below, a deep level stays put while those edges move, so its depth changes by that edge's shift.", "The level (0/−2) takes more than one electron at once (negative U), and there the charge −1 lies 0.17 eV higher.", "At a charge of −2, it has 6 O at 2.28 to 2.65 Å, where Au had 4 O at 1.98 Å, and lies 1.2 Å off the site. At a charge of 0, it has 6 O at 2.26 to 2.68 Å, where Au had 4 O at 1.98 Å (of which 1 O is now 3.20 Å away), and lies 1.8 Å off the site, and 2 O atoms have moved 0.9 Å off their sites, and two O have formed a bond of 1.43 Å.", "By these energies the crystal can't form from I₂ and O₂ at 1000 K and 1 bar (−1.06 eV for I and −1.10 eV for O), so the growth that needs the least of those gases is taken, whether or not it is the best.", "At a charge of −1 the defect can capture an electron from the conduction-band bottom, which frees 1.81 eV. The atoms then move, by 6.4 amu^½ Å in mass-weighted distance, and give 1.56 eV to phonons, so the emission peaks at 0.25 eV. Of that relaxation, 0.28 eV is the correction for the cell's size, mostly for the ions' polarisation beyond it. The motion and its forces are only those within the cell. By the forces that set off that motion, the phonons' mean energy is 56 meV, and so the Huang–Rhys factor is 28. That makes the band 0.70 eV wide at half its height in the cold, and 0.78 eV at 300 K. The two states' parabolas cross 0.01 eV up, which is the classical barrier to capture without light. Any error in HSE06's gap passes into these energies. This capture is at the level (−1/−2), 1.78 eV above the valence-band top and 1.81 eV below the conduction-band bottom. That isn't among the levels above, since the state at a charge of −1 misses being stable by 0.17 eV where it comes nearest. In that state, with one unpaired electron and 83% of the atoms' spin on two O, it has 7 O at 2.28 to 2.65 Å, where Au had 4 O at 1.98 Å, and lies 1.4 Å off the site. Stiff modes rule the phonons' mean energy, and far softer ones the atoms' motion, so that Huang–Rhys factor can't be trusted. By these energies so much of what the capture frees goes to phonons that it would hardly give light, so its peak and width are only for information. The electron is taken from its band's edge, though by this method it first traps itself in this crystal, by 0.87 eV, which would lower the zero-phonon line by as much. In our tests in GaN, this method's emission peaks were 0.15 to 0.9 eV too low.", "No run was made at a positive charge, since the search stops where PBEsol shows no level of the defect's own for more holes, so such a state isn't ruled out.", "With the Fermi level less than 0.89 eV below the conduction-band bottom its energy is below zero, so it would form until it had pushed the Fermi level back. The supercell's shape and volume were held, and the strain around this Na reaches its images, so the formation energies may be too high or too low.", "The remaining notes are on the crystal's structure and ground state.", "The crystal lies 7 meV per atom above another structure of this formula, a measured one (COD 4336341) in space group P2_1/c."], "on_the_method": {"known_error": "This sort of defect wasn't checked systematically, but donors' levels deeper than 0.1 eV were 0.4 eV from measured ones on average, and anion vacancies' 0.6 eV; formation energies were 0.5 eV off for Schottky and Frenkel pairs, nearly all in halides, and a like calculation of neutral oxygen vacancies was 0.8 eV off."}}, "run_times": {"this_property": ["Our DFT code, r²SCAN single point (18 atoms, 48 k-points): 43 s on 4 vCPUs (Intel Xeon).", "Our DFT code, HSE06 single point with band energies (18 atoms, 48 k-points, bands at 5 k-points): 3.5 min on 16 vCPUs (AMD EPYC).", "Our DFT code, r²SCAN single point with band energies (18 atoms, 72 k-points, bands at 4 k-points): 12 s on 16 vCPUs (AMD EPYC).", "Our DFT code, r²SCAN DFPT Γ-point phonons, permittivity and Born charges with their ground state (18 atoms, 60 k-points, further k-points of its own for the field's response): 1.8 min on 16 vCPUs (AMD EPYC).", "pydefect, finite-size charge corrections, 11 runs: 3 to 4 s each on 4 vCPUs (AMD EPYC), summing to 37 s.", "Its runs, timed or not, include those on the perfect crystal, and any on an element, but not those behind its hull of competing phases."]}}